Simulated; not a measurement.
{"formula": "ScTa2Ru2", "space_group": "Cmcm", "property": "orbital make-up of the electronic states", "method": {"name": "r²SCAN, with Löwdin's projections of the states", "program": "our DFT code", "known_error": "In our tests on 61 crystals, our DFT code and VASP agreed within 0.05 eV on a centre and 1 point on a share nine times in ten, but another choice of orbitals often changes a share by 10 to 60% of itself, and typically moves a centre by 0.1 eV, or by 0.3 for an early metal's d and 0.7 for a metal's p."}, "notes": ["Our DFT code projects the states on free atoms' orbitals, made orthogonal by Löwdin's method, and our own script averages over energy, so counts and shares are approximate.", "A shell's centre is the mean energy of the middle 80% of its filled states, over all its element's atoms, and its marks are the means around their 10% and 90% points. Its count includes its share of the bonds, so a formally empty shell has one too.", "Energies are from the Fermi level, and states are counted down to −12 eV, or −17 for Sc 3d and Ta 5d. A shell may have gaps between its marks, so its centre is a mean and needn't be a level. Weight in a distant band can pull a mark far out, and the centre too.", "Densities of states are of both spins, and are converged to about 5%, except beside narrow peaks and in dips. Those at the Fermi level are averaged over about 0.1 eV, so beside a steep edge they take in its tail.", "The rest of the states lies in shells that aren't named, such as most elements' outer s, or in no orbital, as between the atoms. Most metals' empty p shells aren't projected on, so their neighbours' counts and shares take in part of that weight.", "The d shell of Sc is wide enough to take in part of the neighbours' states, so its weight in the filled states and at the Fermi level can be too high.", "These states are calculated without spin–orbit coupling, which would split Ta 5d."], "structure": {"cell": {"a": 3.167, "b": 22.969, "c": 4.518}, "sites": [["Sc", "4c", 0, 0.1461, 0.25], ["Ta", "4c", 0, 0.756, 0.25], ["Ta", "4c", 0, 0.9502, 0.25], ["Ru", "4c", 0, 0.3549, 0.25], ["Ru", "4c", 0, 0.5451, 0.25]], "relaxed_in": "r²SCAN", "starting_structure": "a calculated one from the Alexandria database"}, "values": {"filled_shells": {"Sc 3d": {"electrons_per_atom": 1.8, "centre_eV": -2.44, "lower_mark_eV": -4.4, "upper_mark_eV": -0.7}, "Ta 5d": {"electrons_per_atom": 3.9, "centre_eV": -2.79, "lower_mark_eV": -4.9, "upper_mark_eV": -0.7}, "Ru 4d": {"electrons_per_atom": 7.4, "centre_eV": -3.1, "lower_mark_eV": -4.8, "upper_mark_eV": -1.6}}, "states_at_the_fermi_level_per_eV_per_atom": 0.35, "mean_states_per_eV_per_atom_in_ranges_from_the_fermi_level": {"−1.5 to 0 eV": 0.52, "−0.3 to 0 eV": 0.32, "0 to 0.3 eV": 0.39, "0 to 1.5 eV": 0.99}, "shares_at_the_fermi_level_percent": {"Ta 5d": 45, "Ru 4d": 23, "Sc 3d": 13, "the rest": 19}, "states_at_the_fermi_level_per_eV_per_atom_of_its_element": {"Sc 3d": 0.23, "Ta 5d": 0.39, "Ru 4d": 0.2}}, "ground_state": {"method": "r²SCAN", "program": "our DFT code", "energy_above_hull_meV_per_atom": 66, "magnetic_order": "none"}, "notes_on_the_results": {"notes": ["Within 1.5 eV of the Fermi level the density of states, per eV and atom and averaged over about 0.1 eV, is highest (1.45) at +0.75 eV. Within 1.5 eV of the Fermi level it is lowest (0.32) at −0.20 eV."]}, "run_times": {"this_property": ["Our DFT code, r²SCAN single point with density of states (10 atoms, 968 k-points, 6,615-point k-mesh for the density of states): 96 s on 16 vCPUs (AMD EPYC)."]}}